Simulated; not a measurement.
{"formula": "AgGaAl4", "space_group": "P2/c", "property": "relaxed structure and formation energy", "method": {"name": "r²SCAN", "program": "dft", "known_error": "On alloys and other crystals with few anions or none in our tests, it missed measured formation enthalpies by 0.05 eV per atom and volumes by 1.5% on average. Its competing phases and elements may have used any of our builds. Put on one zero, their energies agreed within 0.13 meV per atom in nine of ten, but about one magnetic run in fifty ended in another state."}, "notes": ["A learned potential took the relaxation's first steps, and DFT finished it. No distortion of lower symmetry was looked for, except any that an order of spins or orbitals brings, so the crystal may be unstable against one.", "The hull is built from a list of measured and predicted phases of these elements, in the same method. Most of those were relaxed by a learned potential and then loosely by DFT, which in a few left the potential's cell as it was.", "In our tests the cohesive energies of 22 transition metals missed by 0.4 eV per atom on average, and a compound carries its elements' errors in proportion.", "The states at the Fermi level are averaged over about 0.1 eV.", "A label such as Al1 counts that element's sites, in the structure's order.", "The formation energy is relative to fcc Ag, α-Ga and fcc Al.", "Our list of phases has no other structure of this formula, so none was compared."], "structure": {"cell": {"a": 6.642, "b": 4.855, "c": 6.25, "beta": 97.31}, "sites": [["Ag", "2e", 0, 0.1078, 0.25], ["Ga", "2f", 0.5, 0.3858, 0.25], ["Al", "4g", 0.1681, 0.3904, 0.9148], ["Al", "4g", 0.3344, 0.1149, 0.5825]], "relaxed_in": "r²SCAN", "before_relaxation": {"source": "a calculated one from the Alexandria database", "space_group": "P2/c", "cell": {"a": 6.732, "b": 4.961, "c": 6.311, "beta": 100.05}, "sites": [["Ag", "2e", 0, 0.1073, 0.25], ["Ga", "2f", 0.5, 0.3925, 0.25], ["Al", "4g", 0.1684, 0.391, 0.9153], ["Al", "4g", 0.3341, 0.1112, 0.5825]]}}, "values": {"formation_energy_eV_per_atom": 0.09, "energy_above_hull_meV_per_atom": 104, "cohesive_energy_eV_per_atom": 3.26, "band_gap_eV": 0.0, "states_at_fermi_level_per_eV_per_atom": 0.34, "unenhanced_sommerfeld_coefficient_mJ_per_K2_per_mol_of_atoms": 0.81, "density_g_per_cm3": 4.74, "volume_Å3_per_atom": 16.66, "magnetic_order": "none", "dimensions_of_bonding": 3, "is_polar": false, "nearest_neighbours_Å": {"Ga–Al": 2.77, "Al–Al": 2.78, "Ag–Al": 2.79}, "neighbours": {"Ag": "10 Al at 2.79 to 2.85 Å and 2 Ag at 3.30 Å", "Ga": "10 Al at 2.77 to 2.84 Å", "Al1": "2 Ga at 2.77 and 2.84 Å, 7 Al (5 at 2.79 to 2.84 and 2 at 3.30 Å) and 3 Ag (1 at 2.80, 1 at 2.82 and 1 at 2.85 Å)", "Al2": "7 Al (5 at 2.78 to 2.84 and 2 at 3.32 Å), 2 Ag at 2.79 and 2.84 Å and 3 Ga (1 at 2.80 and 2 at 2.81 Å)"}, "shortest_distances_of_other_pairs_Å": {"Ga–Ga": 3.32, "Ag–Ga": 3.59}, "lowest_mixture_of_other_formulas": [{"formula": "Al", "share_of_atoms": 0.5}, {"formula": "AgAl", "space_group": "Pmmn", "share_of_atoms": 0.333, "formation_energy_eV_per_atom": -0.043, "structure_is_from": "Alexandria"}, {"formula": "Ga", "share_of_atoms": 0.167}], "energy_above_that_mixture_meV_per_atom": 104}, "notes_on_the_results": {"notes": ["No moments survive from a start with parallel spins."]}, "run_times": {"relaxation_and_ground_state": ["The learned potential PET-MAD, first guess at the structure, which DFT may not use (12 atoms): 11 s on 4 vCPUs (AMD EPYC).", "r²SCAN single point, 2 runs (12 atoms): 6 s (48 k-points, spin-polarised) and 19 s (168 k-points, light settings) on 4 vCPUs.", "r²SCAN single point, 2 runs (12 atoms): 15 s (432 k-points) and 19 s (168 k-points, spin-polarised, light settings) on 16 vCPUs (Intel Xeon).", "r²SCAN relaxation, 2 runs (12 atoms): 15 s (432 k-points, 9 steps) and 27 s (192 k-points, 13 steps) on 16 vCPUs.", "r²SCAN single point with band energies (12 atoms, 224 k-points, bands at 316 k-points): 13 s on 16 vCPUs (Intel Xeon).", "Together these used 26 vCPU-minutes."]}}